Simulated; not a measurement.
{"formula": "SiC", "space_group": "P6_3mc", "property": "point defect", "of": {"defect": "interstitial Ti"}, "method": {"name": "r²SCAN supercell at one k-point, searched from several starting structures in PBEsol, corrected for its size, and set against HSE06's band edges, with the energies of the states that are stable or nearly so from a larger supercell of 184 atoms", "program": "VASP 6.6.1, with our DFT code for the band edges and the permittivity, and pydefect 0.10.1 for the correction", "known_error": "Twenty-nine levels of Ti to Cu, nearly all in tetrahedral semiconductors, were 0.2 eV from measured ones on average, but both in gaps of over 3.5 eV were 0.8 too high; formation energies were 0.5 eV off for Schottky and Frenkel pairs, nearly all in halides, and a like calculation of neutral oxygen vacancies was 0.8 eV off; those tests had no larger supercell."}, "notes": ["Charges from +4 to −2 were calculated, in a supercell of 96 atoms whose images lie 10.1 Å apart. There, at one mean-value k-point, away from Γ, VASP relaxed 33 defect structures with PBEsol, and then, with r²SCAN, the best at each charge that the defect held. A relaxation stops, often at its first step in the second functional, once it is predicted to gain under 4 meV more in the first or 8 meV in the second, and that gain is counted. One that runs out of steps may have up to 50 meV left. The size correction (after Kumagai and Oba) uses a static permittivity of 9.8 to 10.4 by axis.", "Where Ti has a partly filled d or f shell, its levels are less sure, since r²SCAN misplaces such a shell.", "The remaining notes are on the crystal's structure and ground state.", "A crystal with this formula and space group has been made, but this one began from another, predicted structure, and needn't have the same arrangement of atoms.", "The gap in r²SCAN is typically 20 to 30% too narrow, by our tests."], "values": {"host_band_gap_eV": 3.14, "stable_charges": [4, 3, 2, 1, 0], "transition_levels": [{"charges": "+4/+3", "above_valence_band_eV": 0.45, "below_conduction_band_eV": 2.69}, {"charges": "+3/+2", "above_valence_band_eV": 0.85, "below_conduction_band_eV": 2.29}, {"charges": "+2/+1", "above_valence_band_eV": 1.97, "below_conduction_band_eV": 1.18}, {"charges": "+1/0", "above_valence_band_eV": 2.82, "below_conduction_band_eV": 0.32}], "formation_energy_with_fermi_level_at_valence_band_top_eV": {"+4": 2.91, "+3": 3.36, "+2": 4.22, "+1": 6.18, "0": 9.01, "-1": 12.16, "-2": 15.93}, "formation_energy_with_fermi_level_in_mid_gap_eV": 7.36, "growth_for_these_energies": {"favours_the_defect": "most", "chemical_potentials_from_elements_at_0_K_eV": {"Ti": -1.49}, "in_equilibrium_with": ["solid TiSi from the Materials Project", "solid Ti₃SiC₂ from the Materials Project"]}, "unpaired_electrons": {"+4": 0, "+3": 1, "+2": 2, "+1": 3, "0": 2}, "capture_of_a_carrier": {"charge_before": 1, "captures": "hole", "zero_phonon_line_eV": 1.96, "relaxation_energy_eV": 0.39, "mean_phonon_energy_meV": 91, "huang_rhys_factor": 4.3, "classical_barrier_to_nonradiative_capture_eV": 1.62, "emission_peak_if_radiative_eV": 1.58, "emission_width_at_300_K_eV": 0.45}}, "structure": {"cell": {"a": 3.078, "c": 10.076}, "sites": [["Si", "2a", 0, 0, 0], ["Si", "2b", "1/3", "2/3", 0.2501], ["C", "2a", 0, 0, 0.1874], ["C", "2b", "1/3", "2/3", 0.4381]], "relaxed_in": "r²SCAN", "starting_structure": "a calculated one from the Alexandria database"}, "ground_state": {"method": "r²SCAN", "program": "our DFT code", "energy_above_hull_meV_per_atom": 0, "magnetic_order": "none"}, "notes_on_the_results": {"notes": ["Aligned by the mean electrostatic potential, HSE06's valence-band top lies 0.49 eV below r²SCAN's, and its conduction-band bottom 0.04 eV above r²SCAN's, whose gap is 2.61 eV with the supercell's settings. Unless it is said below, a deep level stays put while those edges move, so its depth changes by that edge's shift.", "With r²SCAN, VASP also relaxed the states that are stable or nearly so in a larger supercell, of 184 atoms whose images lie 13.0 Å apart, and corrected them likewise. That changed their energies by −0.14 eV at +4, −0.04 eV at +3, −0.04 eV at +2, −0.02 eV at +1, +0.10 eV at 0 and −0.04 eV at −1. The results include those changes, while the structures, the relaxation that follows a capture and any other state's energy are the first cell's. Counting from the valence-band top, the first cell alone gave (+4/+3) at 0.35 eV; (+3/+2) at 0.86 eV; (+2/+1) at 1.94 eV; (+1/0) at 2.71 eV. A still larger cell might move (+4/+3) and (+1/0) by up to as much again, either way.", "No negative state was found to be stable in the gap (though the crossing (0/−1) lies only 0.02 eV inside the conduction band).", "At a charge of +4, it has 3 C at 1.98 Å and 3 Si at 2.33 Å. At a charge of +3, with one unpaired electron and 80% of the atoms' spin on one Ti, it has 6 C at 1.99 to 2.42 Å and 3 Si at 2.22 to 2.29 Å. At a charge of +2, with two unpaired electrons and 77% of the atoms' spin on one Ti, it has 6 C at 2.09 to 2.36 Å and 6 Si at 2.21 to 2.53 Å. At a charge of +1, with three unpaired electrons and 78% of the atoms' spin on one Ti, it has 6 C at 2.12 to 2.36 Å and 6 Si at 2.22 to 2.47 Å. At a charge of 0, with two unpaired electrons and 78% of the atoms' spin on one Ti, it has 6 C at 2.14 to 2.38 Å and 6 Si at 2.20 to 2.45 Å.", "From its element at 0 K, whatever else that would form, it costs 1.49 eV less.", "At a charge of +1 the defect can capture a hole from the valence-band top, which frees 1.96 eV. The atoms then move, by 0.8 amu^½ Å in mass-weighted distance, and give 0.39 eV to phonons, so the emission peaks at 1.58 eV. Of that relaxation, 0.09 eV is the correction for the cell's size, mostly for the ions' polarisation beyond it. The motion and its forces are only those within the cell. By the forces that set off that motion, the phonons' mean energy is 91 meV, and so the Huang–Rhys factor is 4.3. That makes the band 0.44 eV wide at half its height in the cold, and 0.45 eV at 300 K. The two states' parabolas cross 1.6 eV up, which is the classical barrier to capture without light. Any error in HSE06's gap passes into these energies. Stiff modes rule the phonons' mean energy, so the Huang–Rhys factor is a lower bound. This isn't the light of a transition within Ti's own d or f shells, which wasn't calculated. In our tests in GaN, this method's emission peaks were 0.15 to 0.9 eV too low.", "The size correction reaches 3.6 eV in the first supercell, so the energy at a charge of +4 and +3 is less sure. The level (+4/+3) lies inside r²SCAN's own valence band, and would leave the gap if it moved with that edge to HSE06's. Each charge's spin was chosen at a k-point that splits degenerate levels, and in PBEsol unless another came close there, so a higher one may be the true one. Only its likeliest places were calculated, so a lower one may have been missed. Only the nearest neighbours are listed, so longer bonds may be left out. HSE06 often makes so wide a gap too narrow, by a few tenths of an eV or, in the widest, by over 2 eV, so levels may lie further from one edge or both than is given, and one just inside the true gap may be missed. The edges' error also passes into the formation energies of charged states, and of those with a shallow or localised carrier.", "The functionals r²SCAN, HSE06 and DD-RSH-CAM agree that this defect can turn positive (a donor level), and that it is stable at a charge of +4, +3, +2, +1 and 0. A level counts here however deep it is, and needn't dope the crystal. Of the levels that can be compared, (+4/+3) differs most: r²SCAN, HSE06 and DD-RSH-CAM put it 14%, 7% and 10% of the way up their gaps, and differ by 7% of the gap. These results aren't independent: each hybrid starts from r²SCAN's structures and spins and tries no other charge, and r²SCAN takes HSE06's band edges.", "Across a series of dopants between the atoms in this crystal, r²SCAN, HSE06 and DD-RSH-CAM mostly agree on the trend of the levels that all three give as values. Among 19 dopants, 210 pairs of those levels have the same charges and lie at least 5% of the gap apart in some functional, and all three put 181 of these pairs in the same order. That leaves out any level that one of them doesn't settle, on which they may agree less. On whether a dopant can turn positive, negative, both or neither anywhere in the gap, they agree for 19 of the 19 whose stable charges all three give."]}, "run_times": {"this_property": ["Our DFT code, r²SCAN single point (8 atoms, 192 k-points): 10 s on 4 vCPUs (Intel Xeon).", "Our DFT code, HSE06 single point with band energies (8 atoms, 192 k-points, bands at 2 k-points): 10 s on 16 vCPUs (Intel Xeon).", "Our DFT code, r²SCAN single point with band energies (8 atoms, 300 k-points, bands at 4 k-points): 7 s on 4 vCPUs (Intel Xeon).", "Our DFT code, r²SCAN DFPT Γ-point phonons, permittivity and Born charges with their ground state (8 atoms, 192 k-points, further k-points of its own for the field's response): 13 s on 16 vCPUs (Intel Xeon).", "pydefect, finite-size charge corrections, 39 runs: 1 to 3 s each on 4 vCPUs (AMD EPYC), summing to 91 s.", "Its runs, timed or not, include those on the perfect crystal, and any on an element, but not those behind its hull of competing phases."]}}